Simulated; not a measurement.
{"formula": "LaGaSi", "space_group": "P6_3/mmc", "property": "relaxed structure and formation energy", "method": {"name": "r²SCAN", "program": "dft", "known_error": "On alloys and other crystals with few anions or none in our tests, it missed measured formation enthalpies by 0.05 eV per atom and volumes by 1.5% on average. Its competing phases and elements may have used any of our builds. Put on one zero, their energies agreed within 0.13 meV per atom in nine of ten, but about one magnetic run in fifty ended in another state."}, "notes": ["A learned potential took the relaxation's first steps, and DFT finished it. No distortion of lower symmetry was looked for, except any that an order of spins or orbitals brings, so the crystal may be unstable against one.", "The hull is built from a list of measured and predicted phases of these elements, in the same method. Most of those were relaxed by a learned potential and then loosely by DFT, which in a few left the potential's cell as it was.", "The states at the Fermi level are averaged over about 0.1 eV.", "A label such as La1 counts that element's sites, in the structure's order.", "The formation energy is relative to double hcp La, α-Ga and diamond Si."], "structure": {"cell": {"a": 4.169, "c": 17.926}, "sites": [["La", "2a", 0, 0, 0], ["La", "2b", 0, 0, 0.25], ["Ga", "4f", "1/3", "2/3", 0.1288], ["Si", "4f", "1/3", "2/3", 0.6215]], "relaxed_in": "r²SCAN", "before_relaxation": {"source": "a calculated one from the Alexandria database", "space_group": "P6_3/mmc", "cell": {"a": 4.213, "c": 17.57}, "sites": [["La", "2a", 0, 0, 0], ["La", "2b", 0, 0, 0.25], ["Ga", "4f", "1/3", "2/3", 0.1283], ["Si", "4f", "1/3", "2/3", 0.6221]]}}, "values": {"formation_energy_eV_per_atom": -0.799, "energy_above_hull_meV_per_atom": 11, "cohesive_energy_eV_per_atom": 4.61, "band_gap_eV": 0.0, "states_at_fermi_level_per_eV_per_atom": 0.26, "unenhanced_sommerfeld_coefficient_mJ_per_K2_per_mol_of_atoms": 0.62, "density_g_per_cm3": 5.83, "volume_Å3_per_atom": 22.49, "magnetic_order": "none", "dimensions_of_bonding": 3, "is_polar": false, "nearest_neighbours_Å": {"Ga–Si": 2.41, "La–Ga": 3.24, "La–Si": 3.25}, "neighbours": {"La1": "6 Si at 3.25 Å and 6 Ga at 3.34 Å", "La2": "6 Ga at 3.24 Å and 6 Si at 3.33 Å", "Ga": "3 Si at 2.41 Å and 6 La (3 at 3.24 and 3 at 3.34 Å)", "Si": "3 Ga at 2.41 Å and 6 La (3 at 3.25 and 3 at 3.33 Å)"}, "lowest_mixture_of_other_formulas": [{"formula": "La3Ga4Si2", "space_group": "C2/m", "share_of_atoms": 0.75, "formation_energy_eV_per_atom": -0.827, "structure_is_from": "Alexandria"}, {"formula": "LaSi2", "space_group": "I4_1/amd", "share_of_atoms": 0.25, "formation_energy_eV_per_atom": -0.705, "structure_is_from": "the Materials Project"}], "energy_above_that_mixture_meV_per_atom": -2}, "notes_on_the_results": {"notes": ["The crystal lies 11 meV per atom above another structure of this formula, one from the Materials Project in space group I4_1md. That structure has a formation energy of −0.810 eV per atom and 22.4 Å³ per atom, and is listed with 6 atoms in its primitive cell. On its own mesh of k-points, that structure's gap is zero in r²SCAN.", "No lower state came from starting with parallel spins.", "It has no gap, as the valence and conduction bands overlap, by at least 0.60 eV."]}, "run_times": {"relaxation_and_ground_state": ["The learned potential PET-MAD, first guess at the structure, which DFT may not use (12 atoms): 11 s on 4 vCPUs (Intel Xeon).", "r²SCAN single point, 5 runs (12 atoms): from 9 s (162 k-points, light settings) to 26 s (162 k-points, spin-polarised, light settings) on 4 vCPUs (Intel Xeon), summing to 95 s.", "r²SCAN relaxation, 2 runs (12 atoms): 8 s (162 k-points, 5 steps) and 13 s (432 k-points, 4 steps) on 16 vCPUs (Intel Xeon).", "r²SCAN single point with band energies, 2 runs (12 atoms, 300 k-points): 5 s (bands at 96 k-points) and 23 s (bands at 245 k-points) on 16 vCPUs.", "r²SCAN single point with band energies, 2 runs (12 atoms, 300 k-points): 16 s (bands at 22 k-points) and 20 s (bands at 8 k-points) on 4 vCPUs (Intel Xeon).", "Together these used 23 vCPU-minutes."]}}